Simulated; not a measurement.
{"formula": "TiAsTe4", "space_group": "C2/m", "property": "orbital make-up of the electronic states", "method": {"name": "r²SCAN+rVV10, with Löwdin's projections of the states", "program": "our DFT code", "known_error": "In our tests on 61 crystals, our DFT code and VASP agreed within 0.05 eV on a centre and 1 point on a share nine times in ten, but another choice of orbitals often changes a share by 10 to 60% of itself, and typically moves a centre by 0.1 eV, or by 0.3 for an early metal's d and 0.7 for a metal's p."}, "notes": ["Our DFT code projects the states on free atoms' orbitals, made orthogonal by Löwdin's method, and our own script averages over energy, so counts and shares are approximate.", "A shell's centre is the mean energy of the middle 80% of its filled states, over all its element's atoms, and its marks are the means around their 10% and 90% points. Its count includes its share of the bonds, so a formally empty shell has one too.", "Energies are from the Fermi level, and states are counted down to −17 eV. A shell may have gaps between its marks, so its centre is a mean and needn't be a level. Weight in a distant band can pull a mark far out, and the centre too.", "Densities of states are of both spins, and are converged to about 5%, except beside narrow peaks and in dips. Those at the Fermi level are averaged over about 0.1 eV, so beside a steep edge they take in its tail.", "The rest of the states lies in shells that aren't named, such as most elements' outer s, or in no orbital, as between the atoms. Most metals' empty p shells aren't projected on, so their neighbours' counts and shares take in part of that weight.", "These states are calculated without spin–orbit coupling, which would split Te 5p."], "structure": {"cell": {"a": 14.138, "b": 3.784, "c": 7.152, "beta": 118.39}, "sites": [["Ti", "2a", 0, 0, 0], ["As", "2d", 0, 0.5, 0.5], ["Te", "4i", 0.1332, 0, 0.8139], ["Te", "4i", 0.3715, 0, 0.7096]], "relaxed_in": "r²SCAN+rVV10", "starting_structure": "a calculated one from the Alexandria database"}, "values": {"filled_shells": {"Ti 3d": {"electrons_per_atom": 2.8, "centre_eV": -1.93, "lower_mark_eV": -5.5, "upper_mark_eV": -0.5}, "As 4s": {"electrons_per_atom": 1.9, "centre_eV": -10.74, "lower_mark_eV": -13.5, "upper_mark_eV": -3.6}, "As 4p": {"electrons_per_atom": 3.0, "centre_eV": -4.25, "lower_mark_eV": -9.9, "upper_mark_eV": -1.6}, "Te 5s": {"electrons_per_atom": 1.9, "centre_eV": -10.84, "lower_mark_eV": -12.4, "upper_mark_eV": -7.2}, "Te 5p": {"electrons_per_atom": 4.2, "centre_eV": -2.46, "lower_mark_eV": -5.0, "upper_mark_eV": -0.6}}, "states_at_the_fermi_level_per_eV_per_atom": 0.44, "mean_states_per_eV_per_atom_in_ranges_from_the_fermi_level": {"−1.5 to 0 eV": 0.76, "−0.3 to 0 eV": 0.51, "0 to 0.3 eV": 0.37, "0 to 1.5 eV": 0.55}, "shares_at_the_fermi_level_percent": {"Te 5p": 71, "Ti 3d": 18, "As 4p": 4, "As 4s": 4, "Te 5s": 1, "the rest": 2}, "states_at_the_fermi_level_per_eV_per_atom_of_its_element": {"Ti 3d": 0.48, "As 4s": 0.097, "As 4p": 0.1, "Te 5s": 0.008, "Te 5p": 0.47}}, "ground_state": {"method": "r²SCAN+rVV10", "program": "our DFT code", "energy_above_hull_meV_per_atom": 58, "magnetic_order": "none"}, "notes_on_the_results": {"notes": ["Within 1.5 eV of the Fermi level the density of states, per eV and atom and averaged over about 0.1 eV, is highest (1.01) at −1.45 eV. Within 1.5 eV of the Fermi level it is lowest (0.18) at +0.50 eV."]}, "run_times": {"this_property": ["Our DFT code, r²SCAN+rVV10 single point with density of states (6 atoms, 600 k-points, 3,564-point k-mesh for the density of states): 27 s on 16 vCPUs (AMD EPYC)."]}}